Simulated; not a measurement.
{"formula": "CuNiTeO6", "space_group": "P4_2nm", "property": "effective masses", "method": {"name": "r²SCAN+U without spin–orbit coupling or phonons, as the bare bands' conductivity masses, averaged over each edge's carriers at 300 K", "program": "The DFT code and BoltzTraP2 26.3.1", "known_error": "We have no test on magnets, whose masses depend strongly on the functional and the U."}, "notes": ["A carrier's mass is the harmonic mean over directions.", "The distance to the next band is the least at one k-point, among the states within 0.1 eV of the edge.", "The moments are held in their order, which a real crystal may have lost at 300 K. Another order, even of nearly the same energy, can halve or double a heavy mass.", "Values are capped at 50 mₑ. A heavier mass is only rough, and the interpolation's noise can make it far too light.", "These masses can depend strongly on the U, and with the same U two codes differed by a quarter in one of our tests. Real carriers in such a crystal may hop as small polarons, which are left out.", "The remaining notes are on the crystal's structure and ground state.", "r²SCAN binds monovalent Cu in oxides too weakly against divalent Cu and the metal, by about 0.1 eV for each Cu atom in our test against measurement. So it makes Cu₂O unstable against CuO and Cu, though the real one is stable.", "r²SCAN+U can choose the wrong magnetic order, or give one to a crystal that really has none."], "caution": "Some of these results are doubtful; see the notes after them.", "values": {"electron_mass_mₑ": 1.2, "electron_masses_by_direction_mₑ": {"in the ab plane": 0.95, "along c": 3.0}, "electron_density_of_states_mass_mₑ": 1.4, "effective_density_of_conduction_states_at_300_K_per_cm3": 3.9e+19, "distance_to_the_next_conduction_band_of_its_spin_eV": 0.22, "hole_mass_mₑ": 3.0, "hole_masses_by_direction_mₑ": {"in the ab plane": 2.0, "along c": "over 50"}, "hole_density_of_states_mass_mₑ": 14, "effective_density_of_valence_states_at_300_K_per_cm3": 1.3e+21, "distance_to_the_next_valence_band_of_its_spin_eV": 0.0}, "structure": {"cell": {"a": 4.536, "c": 8.908}, "sites": [["Cu", "2a", 0, 0, 0], ["Ni", "2a", 0, 0, 0.3337], ["Te", "2a", 0, 0, 0.6693], ["O", "4c", 0.1929, 0.1929, 0.8329], ["O", "4c", 0.1912, 0.1912, 0.5002], ["O", "4c", 0.1953, 0.1953, 0.1695]], "relaxed_in": "r²SCAN+U (U = 2.4 eV on Ni)", "starting_structure": "a calculated one from the Alexandria database"}, "ground_state": {"method": "r²SCAN+U", "program": "dft", "energy_above_hull_meV_per_atom": 66, "magnetic_order": "antiferromagnetic"}, "notes_on_the_results": {"notes": ["Holes: 2.00 mₑ in the ab plane and over 130 along c, with a harmonic mean of 2.98. Their density-of-states mass, with all bands and valleys, is 13.8 mₑ. At the edge's own wavevector, the next band of its spin lies 0.32 eV lower. Among the states within 0.1 eV of the edge, that vertical distance falls to zero.", "The gap of these bands, 0.22 eV, is well under HSE06's, 1.49, but HSE06 can overstate the gaps of such compounds, so either may be the nearer.", "The real crystal may be a metal, without these band edges.", "The magnetic cell is twice as large as the crystal's primitive cell. That folds the bands, so the next band can be the same one, brought from another wavevector.", "The remaining notes are on the crystal's structure and ground state.", "The ground state's band edges weren't searched for again with spin–orbit coupling, so its gap with that may be too wide.", "The crystal has moments on Cu, which has no U, and in our tests on such compounds so narrow a gap in r²SCAN+U was typically a seventh of HSE06's."]}, "run_times": {"this_property": ["r²SCAN+U single point with band energies, 9 runs (36 atoms, 243 k-points, spin-polarised): from 39 s (bands at 1 k-point) to 3.8 min (bands at 249 k-points) on 16 vCPUs (AMD EPYC), summing to 23 min.", "BoltzTraP2, band interpolation and Boltzmann transport (36 atoms, 20 bands, 404 irreducible k-points): 16 s on 4 vCPUs (AMD EPYC).", "Together these used 6.1 vCPU-hours."]}}